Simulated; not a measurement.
{"material": "amorphous SiO₂/largely crystalline HfO₂ with an oxide layer of 75% Th and 25% Ba", "family": "dipole layers between amorphous silica and largely crystalline hafnia", "design": {"dopant": "Th", "codopant": "Ba", "share": 25}, "added_cations_1e14_per_cm2": {"Ba": 1.81, "Th": 5.44}, "method": "Learned potentials made this structure. NEP89 quenched the two films, and PET-MAD relaxed them, and then, with every mass set to 25 u, melted the middle of the stack at 5000 K, held it at 3200 K for 4.5 ps, cooled it to 1400 K in 9 ps and then to 100 K, and relaxed it. r²SCAN at 500 eV (PAW, Γ point, dipole correction) then relaxed it for up to 12 steps, towards 0.12 eV/Å. Atoms tagged 0 stayed where the potentials put them, and those tagged 2 moved as one body. The undoped stacks' and crystalline oxides' values were calculated beforehand in the DFT code, with the same PAW files. A threshold shift is the vacuum step of a blank, which is the same stack with a layer of HfO₂, less this stack's.", "check_against_measurements": "This method missed its check: for six elements, differences between mean shifts were 0.32 V off, where 0.25 was allowed and predicting no change gives 0.44. That supports a large change's direction, and not its size. The other quantities are unchecked. No measured shift was compared for Ba. No measured shift was compared for Th.", "limits": "There is no silicon channel, gate metal or fixed charge, and the layer was put at the interface by hand. The potentials have no explicit long-range electrostatics. PET-MAD's energies favour large dipoles more than r²SCAN's do, so it probably exaggerates differences between layers. The slab's free faces can set its gap. The melt's height is fixed by an assumed volume for each oxide, which the added thickness mostly repeats.", "note": "This is one small glass. Its step scatters from glass to glass by 0.6 to 1.2 V, depending on the layer, so only the mean of many is a prediction. A state's shares are as the DFT code divides it among the atoms, and another division would give other shares.", "zero_of_the_shifts": "The blank only adds HfO₂ to HfO₂, which should shift nothing, yet its vacuum step lies 0.26 ± 0.05 V from that of the stack with no layer, for an unknown cause. So the zero of these shifts is unsure by about that much, and those from the blank were mostly more negative than the measured ones.", "threshold_shift_of_all_cells_V": {"mean": -0.793, "standard_error": 0.072, "cells": 128, "mean_from_the_stack_with_no_layer": -0.529}, "r2SCAN": {"vacuum_step_hafnia_less_silica_eV": -1.412, "slab_gap_eV": 4.225, "highest_filled_state_shares": {"O": 0.95, "Si": 0.04, "Hf": 0.0, "Th": 0.0, "Ba": 0.01}, "lowest_empty_state_shares": {"O": 0.4, "Si": 0.0, "Hf": 0.6, "Th": 0.0, "Ba": 0.0}, "threshold_shift_V": -0.516, "largest_force_left_eV_per_angstrom": 0.134, "dopants": {"Ba": {"effective_coordination_number": 5.54, "oxygen_bond_angstrom": 2.757, "share_of_its_oxygens_on_Si": 0.85, "share_of_its_oxygens_on_Hf": 0.15}, "Th": {"effective_coordination_number": 6.08, "oxygen_bond_angstrom": 2.358, "share_of_its_oxygens_on_Si": 0.5, "share_of_its_oxygens_on_Hf": 0.47}}, "Si_O_Si_bridges": 40, "oxygens_on_one_Si": 16, "O_O_bonds": 0}, "structure_from_the_learned_potentials": {"cell_angstrom": [10.5, 10.5, 29.0], "elements": "O O O O Si O O Si Si Si O O Si O O O O Si Si O O O O O Si Si O Si O O O O O Si Si Si O Si Si Si Si O O O O O O Si O O O O O O O O O O Si Si Si O O Si O O Si O O O Si O O O O O Hf O O Hf O O O O Hf O O O O O O O Hf O Hf O Hf O O Hf O O Hf Hf Hf Hf O Hf Hf O O Hf O O Hf O O O O O O Hf Hf O Hf O O O O O Hf Hf Hf O O Hf O Hf O O Hf O O O O O Th O O O Th O Ba Th O Ba O O Th O Th O Th O O O", "tags": "1011010000011000100100010110010101111111100011011001010111101110100100012111122221221221111122111222111211122112121221212111211212122222122112221111111111111111111111", "positions_angstrom": [[0.836, 5.606, 10.511], [8.428, 9.501, 7.203], [1.21, 2.346, 9.464], [5.49, 2.475, 18.424], [6.46, 1.243, 5.727], [7.736, 7.226, 11.855], [7.334, 5.438, 5.444], [0.918, 10.482, 6.241], [5.293, 10.36, 7.972], [8.407, 6.592, 5.902], [3.147, 2.494, 5.81], [8.663, 8.93, 15.39], [6.864, 8.185, 10.947], [2.041, 4.934, 5.78], [6.105, 4.55, 7.694], [6.341, 0.931, 7.319], [5.177, 0.145, 9.56], [0.314, 2.493, 8.054], [7.405, 8.448, 7.899], [1.992, 10.301, 9.603], [0.814, 1.424, 6.963], [8.409, 8.034, 5.072], [5.873, 8.886, 7.51], [4.704, 5.226, 9.888], [0.693, 5.272, 6.648], [6.048, 0.134, 12.955], [5.691, 1.419, 11.919], [3.574, 0.929, 5.855], [9.287, 2.164, 8.447], [5.326, 2.774, 9.552], [3.861, 0.274, 7.331], [1.038, 2.183, 13.678], [2.281, 0.068, 5.343], [0.631, 9.565, 9.046], [3.063, 5.835, 13.073], [8.586, 10.478, 14.937], [7.925, 4.205, 15.347], [1.335, 6.684, 9.404], [9.024, 1.396, 9.846], [9.421, 4.763, 15.075], [0.704, 0.623, 13.29], [7.872, 6.982, 7.394], [10.147, 10.115, 5.292], [5.003, 0.852, 5.057], [6.538, 9.482, 11.948], [0.483, 8.073, 9.671], [0.218, 3.897, 7.312], [5.894, 1.431, 10.272], [2.946, 1.876, 11.317], [9.927, 5.966, 5.877], [1.153, 6.205, 7.875], [5.424, 7.695, 10.341], [7.592, 0.254, 5.066], [1.769, 10.046, 13.812], [3.555, 4.084, 7.82], [7.458, 1.15, 10.033], [4.641, 10.463, 13.755], [7.173, 0.424, 14.147], [1.816, 1.127, 10.493], [6.264, 4.364, 6.062], [4.195, 6.682, 10.368], [9.872, 10.482, 9.571], [2.911, 7.099, 9.483], [4.898, 4.13, 8.734], [9.464, 2.427, 11.027], [6.743, 2.852, 5.612], [3.355, 4.049, 6.195], [9.857, 4.613, 13.507], [0.94, 9.397, 7.445], [4.732, 4.597, 5.506], [8.635, 9.6, 5.594], [7.594, 8.587, 9.514], [4.527, 9.584, 22.128], [4.144, 7.724, 16.437], [0.749, 0.648, 11.657], [8.496, 4.3, 20.229], [9.72, 4.353, 18.392], [7.296, 0.838, 23.888], [1.998, 9.583, 21.922], [0.756, 2.585, 23.51], [7.296, 7.84, 23.899], [5.424, 4.453, 16.799], [7.296, 4.333, 23.894], [4.853, 4.339, 23.936], [4.608, 0.591, 18.646], [4.852, 7.833, 23.939], [4.532, 2.587, 22.123], [0.462, 10.001, 17.897], [8.477, 0.886, 20.207], [2.576, 1.268, 15.65], [5.6, 9.218, 18.84], [0.64, 7.883, 19.552], [6.001, 2.585, 23.516], [9.774, 9.584, 22.131], [4.232, 7.798, 18.455], [0.367, 2.517, 18.142], [7.018, 2.585, 19.861], [4.854, 0.837, 23.939], [7.247, 6.093, 21.938], [6.0, 9.584, 23.52], [8.454, 5.953, 18.154], [3.142, 7.805, 20.207], [9.565, 0.863, 18.395], [0.751, 6.085, 23.512], [1.766, 2.614, 19.816], [1.632, 9.667, 19.664], [0.573, 0.872, 19.995], [3.413, 7.835, 22.407], [5.996, 6.086, 23.52], [3.14, 4.315, 20.275], [8.753, 1.014, 16.189], [8.66, 7.837, 22.421], [5.967, 4.322, 20.042], [7.246, 9.586, 21.934], [7.281, 5.973, 19.813], [4.53, 6.087, 22.12], [10.108, 4.339, 23.941], [8.413, 9.652, 18.24], [2.049, 7.838, 23.886], [9.563, 6.35, 15.438], [9.776, 6.088, 22.126], [4.55, 4.382, 18.574], [7.272, 9.647, 19.858], [2.625, 3.964, 15.395], [3.416, 4.336, 22.404], [6.002, 0.797, 20.123], [0.589, 4.359, 19.925], [2.003, 2.588, 21.922], [3.124, 5.978, 18.232], [2.049, 4.332, 23.879], [1.598, 2.733, 16.44], [3.418, 0.835, 22.405], [8.664, 4.337, 22.419], [10.109, 0.836, 23.939], [9.779, 2.589, 22.127], [0.754, 9.583, 23.512], [8.241, 2.691, 18.204], [8.666, 0.836, 22.416], [2.049, 0.833, 23.876], [3.099, 9.642, 18.179], [1.705, 6.111, 19.736], [2.0, 6.092, 21.926], [10.107, 7.833, 23.943], [7.251, 2.591, 21.933], [2.872, 2.943, 18.066], [5.647, 6.431, 18.756], [3.566, 2.312, 13.527], [5.032, 0.556, 16.681], [1.656, 6.412, 13.646], [0.602, 5.867, 17.894], [3.248, 9.702, 15.554], [9.717, 0.163, 13.754], [6.372, 6.348, 15.291], [9.878, 7.942, 17.283], [4.05, 5.983, 14.343], [9.936, 7.711, 12.984], [1.364, 8.169, 16.119], [3.145, 0.925, 20.144], [2.26, 6.152, 15.92], [3.695, 6.69, 11.889], [6.55, 2.499, 16.176], [8.067, 7.808, 20.297], [0.507, 3.78, 11.839], [10.386, 3.971, 16.165], [2.771, 4.302, 12.561], [5.395, 2.873, 14.396]]}, "structure_after_r2SCAN": {"cell_angstrom": [10.5, 10.5, 29.0], "elements": "O O O O Si O O Si Si Si O O Si O O O O Si Si O O O O O Si Si O Si O O O O O Si Si Si O Si Si Si Si O O O O O O Si O O O O O O O O O O Si Si Si O O Si O O Si O O O Si O O O O O Hf O O Hf O O O O Hf O O O O O O O Hf O Hf O Hf O O Hf O O Hf Hf Hf Hf O Hf Hf O O Hf O O Hf O O O O O O Hf Hf O Hf O O O O O Hf Hf Hf O O Hf O Hf O O Hf O O O O O Th O O O Th O Ba Th O Ba O O Th O Th O Th O O O", "tags": "1011010000011000100100010110010101111111100011011001010111101110100100012111122221221221111122111222111211122112121221212111211212122222122112221111111111111111111111", "positions_angstrom": [[0.86, 5.655, 10.462], [8.428, 9.501, 7.203], [1.31, 2.428, 9.38], [5.552, 2.435, 18.097], [6.46, 1.243, 5.727], [7.627, 7.078, 11.864], [7.334, 5.438, 5.444], [0.918, 10.482, 6.241], [5.293, 10.36, 7.972], [8.407, 6.592, 5.902], [3.147, 2.494, 5.81], [8.816, 8.955, 15.062], [6.873, 8.109, 10.925], [2.041, 4.934, 5.78], [6.105, 4.55, 7.694], [6.341, 0.931, 7.319], [5.177, 0.119, 9.549], [0.314, 2.493, 8.054], [7.405, 8.448, 7.899], [1.984, 10.321, 9.614], [0.814, 1.424, 6.963], [8.409, 8.034, 5.072], [5.873, 8.886, 7.51], [4.708, 5.26, 9.86], [0.693, 5.272, 6.648], [6.151, 0.104, 12.832], [5.83, 1.413, 11.857], [3.574, 0.929, 5.855], [9.287, 2.164, 8.447], [5.392, 2.795, 9.512], [3.861, 0.274, 7.331], [0.894, 2.156, 13.896], [2.281, 0.068, 5.343], [0.639, 9.591, 9.05], [2.963, 5.648, 12.782], [8.718, 10.497, 14.642], [7.942, 4.166, 15.22], [1.367, 6.731, 9.365], [8.997, 1.383, 9.832], [9.371, 4.799, 14.832], [0.722, 0.705, 13.158], [7.872, 6.982, 7.394], [10.147, 10.115, 5.292], [5.003, 0.852, 5.057], [6.715, 9.455, 11.882], [0.51, 8.104, 9.684], [0.218, 3.897, 7.312], [5.894, 1.425, 10.21], [3.408, 1.705, 10.968], [9.927, 5.966, 5.877], [1.153, 6.205, 7.875], [5.378, 7.74, 10.375], [7.592, 0.254, 5.066], [1.758, 10.043, 13.508], [3.555, 4.084, 7.82], [7.442, 1.093, 9.92], [4.721, 10.362, 13.549], [7.241, 0.467, 14.023], [2.042, 1.251, 10.332], [6.264, 4.364, 6.062], [4.158, 6.728, 10.264], [9.9, 10.493, 9.643], [2.944, 7.167, 9.302], [4.898, 4.13, 8.734], [9.388, 2.426, 10.997], [6.743, 2.852, 5.612], [3.355, 4.049, 6.195], [9.579, 4.635, 13.235], [0.94, 9.397, 7.445], [4.732, 4.597, 5.506], [8.635, 9.6, 5.594], [7.62, 8.505, 9.51], [4.609, 9.549, 21.749], [4.234, 7.644, 16.08], [1.02, 1.234, 11.628], [8.587, 4.26, 19.864], [9.804, 4.32, 18.039], [7.378, 0.803, 23.509], [2.08, 9.547, 21.543], [0.838, 2.549, 23.131], [7.378, 7.805, 23.52], [5.427, 4.42, 16.449], [7.378, 4.298, 23.515], [4.934, 4.303, 23.557], [4.71, 0.532, 18.299], [4.934, 7.797, 23.56], [4.613, 2.551, 21.744], [0.572, 9.948, 17.507], [8.58, 0.844, 19.844], [2.78, 1.182, 15.385], [5.687, 9.152, 18.525], [0.723, 7.871, 19.225], [6.083, 2.55, 23.138], [9.856, 9.549, 21.752], [4.339, 7.736, 18.1], [0.435, 2.494, 17.735], [7.104, 2.547, 19.497], [4.936, 0.802, 23.56], [7.329, 6.058, 21.56], [6.081, 9.549, 23.141], [8.551, 5.922, 17.815], [3.231, 7.776, 19.844], [9.672, 0.83, 18.024], [0.833, 6.05, 23.134], [1.864, 2.592, 19.404], [1.731, 9.639, 19.287], [0.67, 0.84, 19.599], [3.495, 7.799, 22.029], [6.077, 6.05, 23.141], [3.223, 4.274, 19.922], [9.032, 1.029, 15.851], [8.742, 7.801, 22.042], [6.065, 4.281, 19.681], [7.328, 9.551, 21.556], [7.366, 5.934, 19.441], [4.612, 6.052, 21.741], [10.19, 4.303, 23.562], [8.492, 9.641, 17.849], [2.131, 7.803, 23.507], [9.417, 6.39, 15.142], [9.858, 6.053, 21.748], [4.61, 4.321, 18.228], [7.374, 9.608, 19.483], [2.681, 3.822, 15.035], [3.498, 4.301, 22.026], [6.108, 0.749, 19.76], [0.674, 4.319, 19.56], [2.084, 2.552, 21.543], [3.196, 5.945, 17.912], [2.131, 4.296, 23.5], [1.547, 2.59, 15.943], [3.5, 0.8, 22.026], [8.746, 4.302, 22.04], [10.191, 0.801, 23.56], [9.86, 2.553, 21.748], [0.836, 9.547, 23.133], [8.314, 2.643, 17.845], [8.748, 0.801, 22.038], [2.131, 0.798, 23.497], [3.199, 9.577, 17.793], [1.771, 6.093, 19.393], [2.082, 6.056, 21.547], [10.189, 7.798, 23.564], [7.333, 2.555, 21.554], [2.924, 2.94, 17.688], [5.725, 6.379, 18.425], [3.696, 2.219, 13.242], [5.213, 0.484, 16.381], [1.499, 5.999, 13.39], [0.675, 5.867, 17.564], [3.254, 9.58, 15.28], [9.705, 0.155, 13.318], [6.369, 6.225, 14.725], [9.93, 7.911, 16.942], [3.982, 5.861, 14.006], [9.991, 7.661, 12.785], [1.429, 7.998, 15.709], [3.231, 0.872, 19.776], [2.337, 5.957, 15.672], [3.446, 6.706, 11.696], [6.587, 2.447, 15.892], [8.167, 7.774, 19.92], [0.406, 3.838, 11.749], [10.488, 4.092, 15.808], [2.807, 4.124, 12.199], [5.466, 2.885, 14.082]]}, "run_times": ["melt and quench of 2 cells with the learned potential PET-MAD, 64 runs (166 atoms): 2,287 to 4,981 s each on 4 vCPUs (AMD EPYC, Intel Xeon).", "r²SCAN relaxation, 128 runs (166 atoms): 161 to 1,592 s each on 16 vCPUs (AMD EPYC, Intel Xeon).", "HSE06 single point, 4 runs (166 atoms): 442 to 631 s each on 16 vCPUs (AMD EPYC)."]}